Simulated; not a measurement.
{"formula": "GaAl3Sb4", "space_group": "P-43m", "property": "surface energy and band edges", "of": {"face": "(1 0 0)", "termination": "half a plane of Al, with 2 Sb at 1.54 Å beneath it as cut"}, "method": {"name": "r²SCAN+rVV10 on a slab, with HSE06 for the band edges that are marked so", "program": "dft", "known_error": "In our tests on ten faces, ionisation energies were on average 0.4 eV off in HSE06 and 0.8 in r²SCAN, and up to 1.1 and 1.7 too low (MgO), and seven faces' affinities 0.3 and 0.4 eV off on average, and up to 0.9 and 1.2; the surface energy is untested."}, "notes": ["The cut leaves half of one plane on each side, and a face that ends in a whole plane can have very different values.", "The cut breaks 10.6 Al–Sb (2.66 Å) bonds per nm², for the two new faces together.", "The slab is bare and stoichiometric. A learned potential (PET-OMat) chose its cut and starting positions, from which r²SCAN+rVV10 relaxed it, with its middle held. A reconstruction may have been missed.", "The remaining notes are on the crystal's structure and ground state.", "Without spin–orbit coupling, a narrow gap in r²SCAN+rVV10 of a compound of Sb, Te, Hg or Tl can be too wide as well as too narrow.", "With spin–orbit coupling a gap in r²SCAN+rVV10 is usually too narrow, so it needn't be nearer the real one than the gap without."], "caution": "Some of these results are doubtful; see the notes after them.", "structure": {"cell": {"a": 6.146}, "sites": [["Ga", "1a", 0, 0, 0], ["Al", "3c", 0, 0.5, 0.5], ["Sb", "4e", 0.2494, 0.2494, 0.2494]], "relaxed_in": "r²SCAN+rVV10", "starting_structure": "an ordered model of a disordered alloy, made by putting other elements into a structure from the Materials Project or the Crystallography Open Database and relaxing it with the learned potential PET-OMat", "slab": {"atoms": 64, "thickness_A": 24.6, "surface_cell": {"a": 6.15, "b": 12.29, "gamma": 90.0}}}, "values": {"surface_energy_J_per_m2": 1.0, "ionisation_energy_eV": 4.6, "electron_affinity_eV": 3.84, "ionisation_energy_hse06_eV": 4.7, "electron_affinity_hse06_eV": 3.58, "gap_at_face_eV": 0.77, "tensile_surface_stress_averaged_over_directions_N_per_m": 1.1, "outer_atoms_move_out_from_slab_middle_A": {"Al": {"least": -0.94, "greatest": -0.84}}}, "ground_state": {"method": "r²SCAN+rVV10", "program": "dft", "energy_above_hull_meV_per_atom": 2, "magnetic_order": "none"}, "notes_on_the_results": {"notes": ["Relaxing forms new Al–Al bonds of 2.59 Å.", "It moves Al atoms by up to 1.4 Å, so the values are of a face that has rearranged, and may no longer end as it was cut.", "The values leave out spin–orbit coupling, which takes the crystal's gap from 0.77 to 0.56 eV, and can move both band edges.", "Another cut of this face gives 1.01 J/m².", "Another cut of this face, which the learned potential puts about as low or lower, wasn't calculated to the end or failed a check."]}, "run_times": {"this_property": ["The learned potential PET-OMat, first guess at the structure, which DFT may not use (8 atoms): 8 s on 4 vCPUs (AMD EPYC).", "The learned potential PET-OMat, screening and relaxations of candidate slabs, 3 runs (at most 128 atoms): from 64 s (1 face) to 2.5 min (9 faces) on 16 vCPUs (Intel Xeon), summing to 4.9 min.", "r²SCAN+rVV10 single point, 18 runs: from 15 s (24 atoms, 20 k-points, cell with vacuum) to 2.1 min (48 atoms, 36 k-points, cell with vacuum) on 16 vCPUs (AMD EPYC), summing to 15 min.", "r²SCAN+rVV10 single point, 6 runs: from 12 s (8 atoms, 160 k-points) to 47 s (8 atoms, 864 k-points) on 4 vCPUs (AMD EPYC), summing to 2.4 min.", "r²SCAN+rVV10 relaxation in a fixed cell, 8 runs (cell with vacuum): from 19 s (24 atoms, 12 k-points, 4 steps) to 3.0 min (64 atoms, 4 k-points, 18 steps) on 16 vCPUs (AMD EPYC), summing to 11 min.", "r²SCAN+rVV10 single point with band energies, 4 runs (cell with vacuum): from 60 s (40 atoms, 20 k-points, bands at 16 k-points) to 3.7 min (96 atoms, 9 k-points, bands at 12 k-points) on 16 vCPUs (AMD EPYC), summing to 9.1 min.", "r²SCAN+rVV10 single point with band energies, 2 runs (8 atoms, bands at 1 k-point): 6 s (54 k-points) and 7 s (5×5×5 k-mesh) on 4 vCPUs (AMD EPYC).", "HSE06 single point (8 atoms, 54 k-points): 10 s on 16 vCPUs (AMD EPYC).", "HSE06 single point, 3 runs (6 k-points, cell with vacuum): from 5.0 min (24 atoms) to 46 min (48 atoms) on 16 vCPUs (AMD EPYC), summing to 90 min.", "HSE06 single point (64 atoms, 4 k-points, cell with vacuum): 91 min on 32 vCPUs (Intel Xeon).", "Together these used 83 vCPU-hours.", "These runs were for 6 cuts of its faces together."]}}